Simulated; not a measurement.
{"case": "Mn in place of Ga at the interface of InAs on GaSb(001)", "method": "The results below are calculated by density functional theory, and not measured. Each follows the name of its functional. The learned potential PET-MAD relaxed 53 starting structures. From its lowest and displacements of the best, r²SCAN in our DFT code (PAW, 500 eV, Gaussian smearing of 0.1 eV) relaxed 12 to 0.02 eV/Å on a shifted 3×3 k-mesh, and gave the listed sites' values on 7×7. The cell keeps the clean superlattice's size. HSE06, also in our DFT code, ran on the whole cell at r²SCAN's structures. Its value is its difference from r²SCAN on 2×2, added to r²SCAN's. Taking that on 2×2 with another shift instead moves the energies and shifts that are given by up to 0.02 eV. Band edges are the bulk crystal's in the same functional, placed in the cell by the potential at its atoms. A site has spin only where a moment is given, but HSE06 also allows it on the others that have no wide gap. Nothing has spin–orbit coupling.", "check_against_measurements": "Eight partition energies, of B, P and As between Si or Ge and SiGe and of Be and Zn at junctions on GaAs and InP, were compared with values worked out from measured concentrations, after scaling to the measured alloy where that differed. r²SCAN had the preferred side right in all eight and missed them by 0.05 eV (root mean square), and HSE06 by 0.07 eV, against 0.12 eV for guessing no preference. Arsenic was tested only against Ge, and the values on Si are means over two ordered alloys, of which that with 25% Ge gave P no preference. No measurement tested the segregation energies to the interface itself, the shifts, the offsets, any interstitial, any other dopant or host, or any other sort of junction.", "numerical_checks": "In 13 cases at such junctions, r²SCAN single points in VASP came within 0.02 eV of our DFT code's for one segregation energy each and any shift, and a finer k-mesh moved those by up to 0.02 eV. A longer search found no lower site for that energy. In eight more, with Li, Na, Cu, Br, Tl, Pb, Sc and Cd, r²SCAN in VASP came within 0.03 eV.", "limits": "This is one ordered interface at 0 K, with one dopant atom in each cell. It has no steps, dislocations, vacancies, clusters or second phases, which can dominate a real sample, and nothing tests whether so much of the dopant would dissolve.", "interface": "Calculated figures here are r²SCAN's, unless another method is named. The cell is a coherent (001) superlattice of 32 Å of GaSb and 29 Å of InAs, in the zinc-blende structure, at r²SCAN's lattice constant of GaSb (a = 6.132 Å). The InAs is stretched by 0.4% in the plane. Both interfaces have In–Sb bonds. In r²SCAN the clean cell has no gap on a k-mesh through Γ, so a small shift of the bands can move charge between the layers. The atoms and the period were relaxed in r²SCAN from the ideal lattice's sites. No intermixed or stepped interface was tried, and there are no dislocations.", "definitions": "The segregation energy is that of the cell with Mn on the lowest site found at the interface, less that with it on the lowest found in one side's interior, both in place of Ga. It is negative where the dopant prefers the interface, which reaches from about 5.7 Å under the boundary to 3.2 Å over it. The boundary is the height at which GaSb, below, meets InAs. The energies in sites count from that lowest site at the interface. Every cell is neutral and has one dopant, so in an interior too the dopants form a sheet. Its carriers can pass to the other side, 1 to 2 nm away, so that reference isn't a bulk crystal's at a set Fermi level. The shift is the rise that the dopant gives to the bands of InAs against those of GaSb, from the electrostatic potential at each side's deep atoms, followed along its slope to the boundary. Only one of the cell's two interfaces is doped. An offset is the edge of InAs less that of GaSb. It wasn't tried in place of Sb, In or As or as an interstitial, where it may lie lower.", "warnings": ["There is no value at a lower density, so how far the results are from a lone dopant's is untested."], "dopant_density_in_1e14_per_cm2": 1.33, "segregation_energy_eV": {"from the interior of GaSb": {"r2SCAN": -0.02, "HSE06": -0.02}}, "band_offset_shift_eV": {"r2SCAN": null, "HSE06": null}, "lowest_site_at_the_interface": {"relaxed_in": "r2SCAN", "place": "the second atomic layer of GaSb", "sort": "in place of Ga", "height_over_the_boundary_A": -2.4, "neighbours": "4 Sb at 2.65 to 2.68 Å", "replaces_atom": 77, "moment_muB": {"r2SCAN": 4.2}}, "band_offsets_eV": {"r2SCAN": {"clean": {"valence": -0.4, "conduction": -0.77}}, "HSE06": {"clean": {"valence": -0.42, "conduction": -0.87}}}, "sites": [{"relaxed_in": "r2SCAN", "place": "the interior of GaSb", "sort": "in place of Ga", "height_over_the_boundary_A": -17.7, "neighbours": "4 Sb at 2.67 Å", "replaces_atom": 37, "moment_muB": {"r2SCAN": 4.2}, "counts_as_the_interface": false, "energy_eV": {"r2SCAN": 0.02, "HSE06": 0.02}}, {"relaxed_in": "r2SCAN", "place": "the eighth atomic layer of GaSb", "sort": "in place of Ga", "height_over_the_boundary_A": -11.6, "neighbours": "4 Sb at 2.67 Å", "replaces_atom": 53, "moment_muB": {"r2SCAN": 4.2}, "counts_as_the_interface": false, "energy_eV": {"r2SCAN": 0.02}}, {"relaxed_in": "r2SCAN", "place": "the fourth atomic layer of GaSb", "sort": "in place of Ga", "height_over_the_boundary_A": -5.5, "neighbours": "4 Sb at 2.67 Å", "replaces_atom": 69, "moment_muB": {"r2SCAN": 4.3}, "counts_as_the_interface": true, "energy_eV": {"r2SCAN": 0.04, "HSE06": 0.02}, "band_offset_shift_eV": {"r2SCAN": null, "HSE06": null}}, {"relaxed_in": "r2SCAN", "place": "the second atomic layer of GaSb", "sort": "in place of Ga", "height_over_the_boundary_A": -2.4, "neighbours": "4 Sb at 2.65 to 2.68 Å", "replaces_atom": 77, "moment_muB": {"r2SCAN": 4.2}, "counts_as_the_interface": true, "energy_eV": {"r2SCAN": 0.0, "HSE06": 0.0}, "band_offset_shift_eV": {"r2SCAN": null, "HSE06": null}}], "change_in_an_electrons_potential_energy": {"about": "In r²SCAN, with the dopant on that lowest site: the median over the other atoms in slices of 4 Å, against the deep atoms of GaSb.", "height_over_the_boundary_A": [-30, -26, -22, -18, -14, -10, -6, -2, 2, 6, 10, 14, 18, 22, 26, 28], "eV": [-0.04, -0.04, -0.04, -0.02, 0.01, 0.05, 0.14, 0.18, 0.15, 0.11, 0.09, 0.06, 0.04, 0.01, -0.01, -0.03]}, "why_null": ["For r²SCAN's shift, HSE06's shift and a shift in sites: the doped cell has a partly filled band or bent bands, so that the shift depends on where it's read."], "structures": {"about": "Cartesian positions in Å, both relaxed in r²SCAN. The doped one has the lowest site at the interface, and began from PET-MAD's relaxed structure. Atoms count from 1.", "cell": [[8.672, 0.0, 0.0], [0.0, 8.672, 0.0], [0.0, 0.0, 61.5355]], "boundary_z": 32.34, "clean": ["Sb -0.001 2.169 0.822", "Sb -0.002 6.504 0.822", "Sb 4.335 2.169 0.822", "Sb 4.335 6.505 0.823", "Ga -0.002 0.000 2.342", "Ga -0.001 4.337 2.342", "Ga 4.335 0.001 2.343", "Ga 4.334 4.337 2.342", "Sb 2.166 0.001 3.878", "Sb 2.167 4.337 3.879", "Sb 6.503 0.001 3.879", "Sb 6.503 4.337 3.878", "Ga 2.166 2.169 5.411", "Ga 2.167 6.505 5.411", "Ga 6.503 2.169 5.411", "Ga 6.502 6.505 5.411", "Sb -0.001 2.169 6.945", "Sb -0.001 6.505 6.944", "Sb 4.335 2.169 6.944", "Sb 4.335 6.505 6.945", "Ga -0.001 0.001 8.478", "Ga -0.001 4.337 8.478", "Ga 4.335 0.001 8.478", "Ga 4.335 4.337 8.478", "Sb 2.167 0.001 10.011", "Sb 2.167 4.337 10.012", "Sb 6.503 0.001 10.012", "Sb 6.503 4.337 10.011", "Ga 2.167 2.169 11.545", "Ga 2.167 6.505 11.545", "Ga 6.503 2.169 11.545", "Ga 6.503 6.505 11.545", "Sb -0.001 2.169 13.078", "Sb -0.001 6.505 13.078", "Sb 4.335 2.169 13.078", "Sb 4.335 6.505 13.078", "Ga -0.001 0.001 14.612", "Ga -0.001 4.337 14.612", "Ga 4.335 0.001 14.612", "Ga 4.335 4.337 14.612", "Sb 2.167 0.001 16.145", "Sb 2.167 4.337 16.145", "Sb 6.503 0.001 16.145", "Sb 6.503 4.336 16.145", "Ga 2.167 2.169 17.678", "Ga 2.167 6.505 17.678", "Ga 6.503 2.168 17.679", "Ga 6.503 6.504 17.678", "Sb 0.000 2.168 19.212", "Sb -0.001 6.504 19.212", "Sb 4.335 2.168 19.212", "Sb 4.335 6.504 19.212", "Ga 0.000 0.000 20.745", "Ga 0.000 4.336 20.745", "Ga 4.336 0.000 20.745", "Ga 4.336 4.336 20.745", "Sb 2.168 0.000 22.279", "Sb 2.168 4.336 22.279", "Sb 6.504 0.000 22.279", "Sb 6.504 4.336 22.279", "Ga 2.168 2.168 23.812", "Ga 2.168 6.504 23.812", "Ga 6.504 2.168 23.812", "Ga 6.504 6.504 23.812", "Sb 0.000 2.168 25.345", "Sb 0.000 6.504 25.345", "Sb 4.336 2.168 25.345", "Sb 4.336 6.504 25.345", "Ga 0.000 0.000 26.879", "Ga 0.000 4.336 26.879", "Ga 4.336 0.000 26.879", "Ga 4.336 4.336 26.879", "Sb 2.168 0.000 28.411", "Sb 2.168 4.336 28.412", "Sb 6.504 0.000 28.412", "Sb 6.504 4.336 28.412", "Ga 2.168 2.168 29.947", "Ga 2.168 6.504 29.948", "Ga 6.504 2.168 29.948", "Ga 6.504 6.504 29.948", "Sb 0.000 2.168 31.468", "Sb 0.000 6.504 31.467", "Sb 4.336 2.168 31.467", "Sb 4.336 6.504 31.468", "In 0.000 0.000 33.227", "In 0.000 4.336 33.226", "In 4.336 0.000 33.226", "In 4.335 4.336 33.227", "As 2.168 0.000 34.748", "As 2.167 4.336 34.749", "As 6.504 0.000 34.748", "As 6.504 4.336 34.748", "In 2.168 2.168 36.273", "In 2.168 6.504 36.273", "In 6.504 2.168 36.272", "In 6.503 6.504 36.273", "As -0.001 2.168 37.792", "As 0.000 6.504 37.792", "As 4.336 2.167 37.792", "As 4.336 6.504 37.792", "In 0.000 0.000 39.313", "In -0.001 4.336 39.313", "In 4.336 0.000 39.313", "In 4.336 4.335 39.313", "As 2.168 0.000 40.833", "As 2.168 4.335 40.833", "As 6.504 0.000 40.833", "As 6.503 4.336 40.833", "In 2.168 2.168 42.353", "In 2.168 6.503 42.353", "In 6.504 2.168 42.353", "In 6.504 6.504 42.353", "As 0.000 2.167 43.873", "As 0.000 6.503 43.873", "As 4.336 2.168 43.873", "As 4.336 6.504 43.873", "In 0.000 -0.001 45.393", "In 0.000 4.335 45.392", "In 4.336 0.000 45.393", "In 4.336 4.336 45.393", "As 2.168 0.000 46.912", "As 2.168 4.336 46.913", "As 6.504 0.000 46.913", "As 6.504 4.335 46.912", "In 2.168 2.168 48.432", "In 2.168 6.504 48.433", "In 6.504 2.168 48.433", "In 6.504 6.503 48.432", "As 0.000 2.167 49.952", "As -0.001 6.504 49.952", "As 4.336 2.168 49.952", "As 4.336 6.504 49.953", "In 0.000 -0.001 51.473", "In 0.000 4.336 51.472", "In 4.336 0.000 51.472", "In 4.335 4.336 51.473", "As 2.168 0.000 52.992", "As 2.167 4.336 52.993", "As 6.503 0.000 52.992", "As 6.504 4.336 52.992", "In 2.167 2.167 54.512", "In 2.168 6.504 54.512", "In 6.504 2.168 54.512", "In 6.503 6.504 54.512", "As -0.001 2.168 56.033", "As -0.001 6.504 56.033", "As 4.335 2.168 56.033", "As 4.335 6.504 56.033", "In -0.001 -0.001 57.552", "In -0.001 4.336 57.552", "In 4.335 0.000 57.552", "In 4.334 4.336 57.552", "As 2.167 0.000 59.077", "As 2.167 4.336 59.078", "As 6.503 0.000 59.077", "As 6.503 4.336 59.076", "In 2.167 2.168 60.599", "In 2.167 6.504 60.599", "In 6.503 2.168 60.599", "In 6.502 6.503 60.598"], "doped": ["Sb -0.011 2.180 0.760", "Sb -0.011 6.516 0.761", "Sb 4.324 2.180 0.761", "Sb 4.325 6.516 0.760", "Ga -0.012 0.012 2.279", "Ga -0.012 4.348 2.279", "Ga 4.324 0.012 2.279", "Ga 4.324 4.348 2.279", "Sb 2.156 0.012 3.815", "Sb 2.156 4.348 3.815", "Sb 6.492 0.012 3.815", "Sb 6.492 4.348 3.815", "Ga 2.157 2.180 5.346", "Ga 2.157 6.516 5.346", "Ga 6.493 2.180 5.346", "Ga 6.493 6.516 5.347", "Sb -0.011 2.180 6.880", "Sb -0.011 6.516 6.880", "Sb 4.325 2.180 6.880", "Sb 4.325 6.516 6.880", "Ga -0.011 0.012 8.412", "Ga -0.011 4.348 8.412", "Ga 4.325 0.012 8.412", "Ga 4.325 4.348 8.412", "Sb 2.157 0.012 9.945", "Sb 2.157 4.348 9.945", "Sb 6.493 0.012 9.945", "Sb 6.493 4.348 9.945", "Ga 2.157 2.180 11.478", "Ga 2.157 6.516 11.478", "Ga 6.493 2.180 11.478", "Ga 6.493 6.516 11.476", "Sb -0.011 2.180 13.011", "Sb -0.012 6.516 13.010", "Sb 4.325 2.180 13.011", "Sb 4.326 6.516 13.010", "Ga -0.012 0.011 14.543", "Ga -0.012 4.349 14.543", "Ga 4.326 0.011 14.543", "Ga 4.326 4.349 14.543", "Sb 2.157 0.010 16.075", "Sb 2.157 4.350 16.075", "Sb 6.493 0.011 16.077", "Sb 6.493 4.349 16.077", "Ga 2.157 2.180 17.604", "Ga 2.157 6.516 17.611", "Ga 6.493 2.180 17.610", "Ga 6.493 6.516 17.613", "Sb -0.008 2.180 19.138", "Sb -0.010 6.516 19.145", "Sb 4.322 2.180 19.138", "Sb 4.325 6.516 19.145", "Ga -0.006 0.015 20.676", "Ga -0.006 4.345 20.676", "Ga 4.321 0.015 20.676", "Ga 4.321 4.345 20.676", "Sb 2.157 0.015 22.213", "Sb 2.157 4.346 22.213", "Sb 6.493 0.022 22.199", "Sb 6.493 4.338 22.199", "Ga 2.157 2.180 23.755", "Ga 2.157 6.516 23.747", "Ga 6.493 2.180 23.752", "Ga 6.493 6.516 23.710", "Sb -0.012 2.180 25.284", "Sb -0.029 6.516 25.250", "Sb 4.327 2.180 25.284", "Sb 4.344 6.516 25.251", "Ga -0.015 -0.006 26.806", "Ga -0.016 4.366 26.807", "Ga 4.329 -0.005 26.807", "Ga 4.330 4.366 26.807", "Sb 2.157 0.005 28.310", "Sb 2.157 4.355 28.309", "Sb 6.493 0.026 28.352", "Sb 6.493 4.334 28.353", "Mn 2.156 2.180 29.871", "Ga 2.157 6.515 29.874", "Ga 6.494 2.180 29.940", "Ga 6.493 6.517 29.874", "Sb -0.001 2.180 31.410", "Sb -0.012 6.516 31.400", "Sb 4.316 2.182 31.408", "Sb 4.325 6.516 31.401", "In -0.031 0.023 33.175", "In -0.031 4.337 33.174", "In 4.342 0.025 33.173", "In 4.343 4.336 33.175", "As 2.156 0.010 34.680", "As 2.156 4.351 34.679", "As 6.491 -0.001 34.718", "As 6.492 4.363 34.719", "In 2.156 2.181 36.204", "In 2.156 6.516 36.207", "In 6.492 2.180 36.221", "In 6.492 6.517 36.249", "As -0.008 2.180 37.736", "As -0.001 6.516 37.747", "As 4.319 2.180 37.736", "As 4.314 6.516 37.747", "In -0.008 0.016 39.259", "In -0.009 4.345 39.259", "In 4.319 0.016 39.259", "In 4.320 4.345 39.259", "As 2.156 0.014 40.785", "As 2.156 4.346 40.784", "As 6.491 0.013 40.776", "As 6.492 4.347 40.776", "In 2.155 2.180 42.303", "In 2.156 6.516 42.299", "In 6.492 2.180 42.295", "In 6.491 6.517 42.293", "As -0.014 2.180 43.820", "As -0.014 6.516 43.817", "As 4.326 2.180 43.820", "As 4.325 6.516 43.817", "In -0.013 0.011 45.336", "In -0.013 4.349 45.336", "In 4.324 0.012 45.336", "In 4.325 4.349 45.336", "As 2.156 0.012 46.856", "As 2.156 4.348 46.856", "As 6.491 0.012 46.858", "As 6.492 4.348 46.858", "In 2.156 2.180 48.373", "In 2.156 6.516 48.374", "In 6.492 2.180 48.375", "In 6.492 6.516 48.375", "As -0.012 2.180 49.895", "As -0.012 6.516 49.896", "As 4.323 2.180 49.895", "As 4.323 6.516 49.896", "In -0.012 0.012 51.413", "In -0.012 4.348 51.413", "In 4.323 0.012 51.413", "In 4.323 4.348 51.413", "As 2.156 0.012 52.934", "As 2.156 4.348 52.934", "As 6.492 0.012 52.934", "As 6.492 4.348 52.934", "In 2.156 2.180 54.452", "In 2.156 6.516 54.452", "In 6.492 2.180 54.451", "In 6.492 6.516 54.451", "As -0.012 2.180 55.973", "As -0.012 6.516 55.973", "As 4.324 2.180 55.973", "As 4.324 6.516 55.973", "In -0.012 0.012 57.490", "In -0.012 4.348 57.490", "In 4.324 0.012 57.490", "In 4.324 4.348 57.490", "As 2.156 0.012 59.016", "As 2.156 4.348 59.016", "As 6.492 0.012 59.016", "As 6.492 4.348 59.016", "In 2.157 2.180 60.536", "In 2.156 6.516 60.536", "In 6.492 2.180 60.536", "In 6.493 6.516 60.536"]}, "run_times": ["r²SCAN relaxation in our DFT code (160 atoms): 542 s on 16 vCPUs (AMD EPYC).", "search of the dopant's sites with the learned potential PET-MAD (160 atoms): 165 s on 16 vCPUs (AMD EPYC).", "r²SCAN relaxation in our DFT code, 12 runs (160 atoms): 638 to 1,155 s each on 32 vCPUs (AMD EPYC).", "r²SCAN single point in our DFT code, 5 runs (160 atoms): 443 to 1,774 s each on 60 vCPUs (AMD EPYC, Intel Xeon).", "HSE06 single point in our DFT code, 8 runs (160 atoms): 280 to 618 s each on 60 vCPUs (Intel Xeon).", "r²SCAN single point in our DFT code, 8 runs (160 atoms): 92 to 359 s each on 16 vCPUs (AMD EPYC, Intel Xeon).", "r²SCAN band edges of a bulk crystal in our DFT code, 4 runs (2 atoms): 5 to 9 s each on 16 vCPUs (AMD EPYC).", "HSE06 band edges of a bulk crystal in our DFT code, 2 runs (2 atoms): 11 to 12 s each on 16 vCPUs (AMD EPYC)."]}